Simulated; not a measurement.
{"formula": "La3GeSb", "space_group": "Cmcm", "property": "magnetic ground state among collinear orders", "method": {"name": "r²SCAN+rVV10", "program": "dft", "known_error": "On metals with no moment on V to Ni or in an f shell in our tests, it told rightly whether a magnet has a net moment or is an antiferromagnet in 4 of 7, gave moments to 7 of 18 that have no magnetic order, and made weak magnets' moments several times too large. Its competing phases and elements may have used any of our builds. Put on one zero, their energies agreed within 0.13 meV per atom in nine of ten, but about one magnetic run in fifty ended in another state."}, "notes": ["The moments are spins alone, and a site's is that within a sphere whose radius is about 0.4 of its atom's shortest bond.", "A label such as La1 counts that element's sites, in the structure's order.", "The values with spin–orbit coupling rest on a further run, with no atom moved and the spins started along c. All the others leave it out.", "The polarisation is averaged over about 0.1 eV.", "r²SCAN+rVV10 can give a metal moments that are too large, or that the real one lacks, and can choose the wrong order."], "caution": "Some of these results are doubtful; see the notes after them.", "values": {"magnetic_order": "ferromagnetic", "kind_of_order_is_decided_in_this_method": false, "net_moment_μB_per_formula_unit": 1.03, "magnetisation_T": 0.074, "site_moments_μB": {"La1": 0.13, "La2": 0.08}, "spin_polarisation_at_fermi_level_percent": 0, "with_spin_orbit": {"net_spin_moment_μB_per_formula_unit": 1.0}, "without_it_on_the_same_k_points": {"net_spin_moment_μB_per_formula_unit": 1.01}, "list_of_orders": [{"order": "parallel spins", "energy_meV_per_magnetic_atom": 0}, {"order": "no moments", "energy_meV_per_magnetic_atom": 36}]}, "structure": {"cell": {"a": 4.542, "b": 12.329, "c": 11.524}, "sites": [["La", "4c", 0, 0.0566, 0.25], ["La", "8f", 0, 0.3494, 0.057], ["Ge", "4a", 0, 0, 0], ["Sb", "4c", 0, 0.7554, 0.25]], "relaxed_in": "r²SCAN+rVV10", "starting_structure": "a calculated one from the Alexandria database"}, "ground_state": {"method": "r²SCAN+rVV10", "program": "dft", "energy_above_hull_meV_per_atom": 80}, "notes_on_the_results": {"notes": ["By their coarse meshes of k-points, the list's energies can be several meV off.", "The magnetic order is undecided, since a rougher run with opposed spins, which are slight within the atomic spheres, ended near or below parallel spins and wasn't followed up. The values are for the lowest of the other states.", "No state is clearly lower than this one, of those found from seven collinear starts. The list's distances and energies, per La, are from rougher runs with fewer k-points, on the structure relaxed from parallel spins. With the two compared states relaxed and with the full k-points, the best other state lies 34 meV per La higher. Most of the moment lies outside the spheres of the atoms that count as magnetic, so these energies aren't couplings between those atoms' spins. One rougher run, whose opposed spins are slight within the atomic spheres, ended 1.5 meV per La below parallel spins, and isn't counted among the other states. So parallel spins may lead by less or not at all."]}}